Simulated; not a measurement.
{"material": "amorphous Zn₆₇Sn₃₃ oxide", "nominal_atomic_percent": {"O": 57.08, "Sn": 14.16, "Zn": 28.76}, "how_its_cells_were_made": "The learned potential PET-MAD-S 1.6 cooled 6 melts of about 99 atoms (starting temperature 3200 to 3600 K) at 70 to 240 K/ps, with its pressure corrected to DFT's, to 45% of their starting temperature, and then to 300 K in a few ps. VASP, in r²SCAN+rVV10 without spin, then relaxed each glass's atoms and volume at 0 K. Springs kept the hot anions from pairing. So fast a quench leaves more disorder than a real glass has, and the composition may really crystallise or unmix.", "cell": "Number 6 of 6. One cell's values scatter about the glass's.", "atoms_in_the_cell": {"O": 57, "Sn": 14, "Zn": 29}, "structure": {"method": "A learned potential's quench, last relaxed in r²SCAN+rVV10 by our DFT code.", "cubic_cell_side_angstrom": 10.597, "positions_angstrom": {"O": [[10.36, 1.76, 4.19], [0.36, 1.75, 1.57], [3.55, 5.44, 10.51], [5.1, 2.77, 3.06], [7.04, 10.33, 9.34], [4.4, 2.57, 5.82], [0.57, 4.58, 2.77], [1.04, 7.18, 4.38], [3.22, 10.44, 7.29], [8.54, 10.57, 1.42], [9.82, 9.31, 9.76], [1.27, 0.79, 9.56], [8.79, 4.44, 3.78], [0.14, 7.69, 6.94], [4.81, 5.36, 7.99], [7.57, 10.23, 6.48], [1.63, 10.29, 4.71], [1.54, 2.13, 6.75], [0.67, 4.09, 10.57], [5.65, 2.76, 0.34], [8.27, 3.02, 1.46], [6.56, 5.68, 2.68], [3.31, 5.25, 2.84], [9.32, 2.33, 6.67], [1.64, 6.81, 1.49], [8.37, 6.9, 4.89], [6.7, 8.78, 3.39], [7.56, 1.57, 4.25], [10.42, 5.15, 5.78], [7.4, 4.84, 6.49], [3.81, 8.09, 4.13], [4.61, 0.08, 4.73], [1.69, 5.4, 8.08], [5.18, 5.07, 5.01], [4.34, 8.34, 1.41], [9.38, 9.62, 4.55], [7.1, 7.83, 0.43], [9.49, 7.39, 2.3], [9.95, 6.61, 10.21], [8.87, 4.65, 8.93], [4.33, 0.47, 10.24], [7.98, 7.5, 8.1], [6.22, 2.93, 8.31], [9.35, 1.72, 9.52], [3.16, 0.18, 2.25], [3.35, 2.94, 8.94], [2.84, 2.91, 1.22], [6.36, 5.36, 10.43], [2.43, 2.21, 4.05], [10.14, 10.28, 7.26], [1.88, 8.37, 9.74], [0.47, 9.69, 1.65], [4.64, 7.97, 9.1], [3.06, 7.37, 6.79], [5.79, 7.95, 6.35], [2.54, 4.65, 5.61], [5.87, 0.3, 1.91]], "Sn": [[1.35, 0.78, 3.02], [8.41, 9.5, 8.18], [2.96, 0.96, 5.65], [1.48, 6.29, 6.24], [8.96, 0.78, 5.43], [2.06, 4.83, 1.31], [0.36, 7.96, 0.55], [4.79, 9.46, 3.07], [4.36, 1.63, 1.45], [10.09, 6.01, 3.73], [4.91, 4.14, 9.61], [10.16, 0.44, 0.23], [7.16, 5.26, 4.54], [3.71, 3.83, 4.16]], "Zn": [[2.59, 3.73, 7.37], [0.41, 8.91, 5.36], [5.24, 6.96, 0.38], [9.83, 3.1, 2.71], [4.32, 8.9, 7.23], [9.21, 3.44, 10.43], [8.95, 6.32, 6.79], [8.05, 6.42, 9.92], [2.7, 7.18, 3.0], [6.89, 9.71, 0.57], [7.54, 1.4, 2.32], [0.07, 1.48, 7.99], [6.04, 6.93, 8.01], [4.46, 6.86, 5.43], [3.14, 0.96, 8.81], [3.12, 6.65, 8.84], [7.42, 7.34, 2.26], [1.71, 2.51, 10.3], [5.75, 1.61, 4.65], [8.07, 3.4, 7.71], [6.07, 1.34, 9.36], [3.62, 9.19, 10.41], [7.26, 8.67, 5.24], [9.23, 9.31, 2.72], [0.25, 3.21, 5.54], [6.7, 4.18, 1.49], [0.12, 5.29, 9.09], [5.5, 4.0, 6.75], [0.81, 9.02, 8.27]]}}, "density": {"method": "The volume that VASP's r²SCAN+rVV10 gave after the learned potential's quench.", "known_error": "It was 4% from the measured density (root mean square) in 45 oxide glasses and dense films.", "g_per_cm3": 6.24}, "thermal_conductivity": {"method": "Calculated by the harmonic theory of Allen and Feldman, in r²SCAN+rVV10 without spin, by our plane-wave PAW DFT code. That relaxed the cell's atoms again at its volume, to 0.003 eV/Å, and found its force constants by perturbation theory, at 500 eV and Γ. They were interpolated to 4×4×4 wavevectors, with the long-ranged forces of the Born charges. A mode's diffusivity sums its couplings to the others by the heat flux, and we gave that sum's delta function a Gaussian's standard deviation of 0.99 meV, which is four spacings of the lower half of the modes. The modes have Bose–Einstein statistics, and the structure is frozen at every temperature. Anharmonicity, the long free paths of sound waves, any electrons' heat and a film's interfaces are left out.", "known_error": "It usually reads low, and it failed its check on films. For about 55 bulk oxide glasses at room temperature, it gave a median 0.8 of the measured value, and 0.65 to 1.1 for eight in ten. About a quarter of those were measured as diffusivities, which we multiplied by our own heat capacities. For 19 oxide and nitride films the median was 0.8 too, but that range was 0.5 to 1.6, and it predicted the changes between one laboratory's films no better than assuming none. In–Zn and In–Ga–Zn oxides read 0.45 to 0.75, and no oxide of Hf or Zr could be checked. Other temperatures are nearly unchecked, and the cold values can be much lower still, as Si₃N₄'s was at 100 K.", "at_300_k_w_per_m_k": 0.83, "along_x_y_and_z_at_300_k_w_per_m_k": [0.801, 0.837, 0.852], "by_temperature_w_per_m_k": {"100 K": 0.473, "150 K": 0.618, "200 K": 0.717, "250 K": 0.784, "300 K": 0.83, "400 K": 0.886, "500 K": 0.915, "600 K": 0.933}}, "dielectric_response": {"method": "Perturbation theory in r²SCAN+rVV10 by our DFT code, on a shifted 2×2×2 mesh, with the ions' part from the harmonic modes at Γ. One soft mode can dominate that part in a cell.", "known_error": "These weren't themselves checked against measurements. In 356 oxide cells both constants were a median 2% above those of a method in VASP, whose static constant erred by about 25% against measured oxides. That one was 1.6 to 1.8 times too high for five of nine films with much La or Zr, and only 0.4 to 0.6 of the four highest measured constants, those of Nb₂O₅, SrTa₂O₆, LaLuO₃ and a bismuth borate.", "electronic_dielectric_constant": 4.32, "static_dielectric_constant": 16.7, "mean_born_charges_e": {"O": -2.09, "Sn": 4.0, "Zn": 2.17}}, "notes_on_the_results": {"remarks": ["1 of the 6 melts showed Bragg peaks at first, and ended amorphous only when cooled again, faster."]}, "run_times": ["r²SCAN+rVV10 relaxation, perturbation theory with a field and Allen–Feldman sums in our DFT code (100 atoms): 725 s on 16 vCPUs (AMD EPYC)."]}